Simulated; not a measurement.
{"formula": "La5Sb3Br", "space_group": "P6_3/mcm", "property": "optical response and colour of a metal", "method": {"name": "r²SCAN+rVV10", "program": "dft", "known_error": "In our tests on 21 metals, its reflectance near 633 nm missed the measured one by 4 percentage points in the median, but by 19 to 28 in copper, TiN and AuAl₂, and in an earlier test by 38 in VN."}, "notes": ["The spectrum is that of independent particles, without local fields or spin–orbit coupling. The free electrons' damping isn't calculated, but taken as 0.1 eV. The transitions between bands are smeared by 0.1 eV, and their lifetimes, which would smooth peaks and dips, are left out.", "A reflectance is a flat surface's at normal incidence, and the colour is that of its mirror reflection in daylight. They and ε are means over polarisations. The film is free-standing and has that mean ε, and the sunlight is AM1.5G. The sphere is far smaller than the wavelength, and a value for a range is a mean over photon energy. The dip is the lowest clear local minimum from 390 to 750 nm, and its place is only rough.", "r²SCAN+rVV10 misplaces the f levels of La, so the transitions from or to them are unreliable.", "The lowest plasmon is taken as the first energy at which ε₁ rises through zero with an ε₂ under 2, or under 5 if that zero is sharp. The strongest peak of energy loss can lie far higher. Over 8 eV ε₁ often grazes zero, so the plasmon can be many eV wide, and another zero could have counted. Its energy hasn't been tested against measurement."], "structure": {"cell": {"a": 9.639, "c": 6.756}, "sites": [["La", "4d", "1/3", "2/3", 0], ["La", "6g", 0.2756, 0, 0.25], ["Sb", "6g", 0.6181, 0, 0.25], ["Br", "2b", 0, 0, 0]], "relaxed_in": "r²SCAN+rVV10", "starting_structure": "a calculated one from the Materials Project"}, "values": {"unscreened_plasma_energy_of_free_electrons_eV": 2.36, "least_unscreened_plasma_energy_over_polarisations_eV": 1.71, "polarisation_of_plasmon_and_onset": "along c", "lowest_plasmon_eV": 9.96, "interband_onset_eV": null, "reflectance_percent": {"450 nm": 37, "550 nm": 30, "633 nm": 26, "650 nm": 27}, "permittivity_at_633_nm": {"ε1": 4.1, "ε2": 5.7}, "dip_in_reflectance": {"wavelength_nm": 620, "reflectance_percent": 26}, "interband_ε2": {"0.5 eV": 54, "0.75 eV": 32, "1 eV": 21, "1.25 eV": 12, "1.5 eV": 8.3, "2 eV": 5.6, "3 eV": 11, "5 eV": 11}, "colour_CIELAB": {"L*": 61, "a*": -1, "b*": -9, "C*": 9}, "sunlight_absorbed_by_an_opaque_piece_percent": 57, "daylight_through_a_10_nm_film_percent": 51, "width_of_hyperbolic_range_eV": 0.0, "absorption_of_a_small_sphere_in_water_um2_per_um3": {"400 to 700 nm": 13, "700 to 1350 nm": 12}, "mean_interband_ε2_from_800_to_2500_nm": 23}, "ground_state": {"method": "r²SCAN+rVV10", "program": "dft", "energy_above_hull_meV_per_atom": 0, "magnetic_order": "none"}, "notes_on_the_results": {"notes": ["The free electrons' plasma energy is 2.36 eV (1.7 across c and 3.3 along c). The plasmon is given for light polarised along c, where the crystal conducts best. That polarisation's ε₁ first rises through zero at 1.75 eV, but with an ε₂ of 6.7 that is too damped to count as a plasmon. The lowest zero that is sharp, or has little loss, is the plasmon at 9.96 eV.", "Up to 8 eV, the mean ε₂ of the transitions between bands has local peaks of 13 at 3.2 eV and 11 at 5.0 eV. For light polarised along c, the ε₂ of the transitions between bands is already over 1 at 0.3 eV, the lowest energy that is looked at, so no onset is given. A clear window, in which it stays under 1 just above the plasmon, is looked for only where the plasmon lies under 5 eV.", "At 633 nm, depending on the polarisation, it reflects 27% across c and 24% along c, a contrast of 4 points by the unrounded values.", "Between 0.5 and 5 eV, a small sphere of it in water absorbs with its most prominent peak at 1.52 eV, where its cross-section for each volume is 17 μm² per μm³ and ε is −2.3 + 8.0i for the polarisation that absorbs most. By 5 eV that cross-section has risen further, to 42. The sphere's plasmon needs ε₁ near −3.5 and a small ε₂.", "From 0.3 eV, the lowest energy that is looked at, to 0.55 eV, ε₁ is negative for one polarisation and positive for another, and that is the widest of several such stretches. But to count as hyperbolic it has to be larger in size than ε₂ in both, and no such range is 0.05 eV wide. Within that stretch it comes nearest at 0.37 eV, where ε is 19 + 64i across c and −77 + 83i along c."]}, "run_times": {"this_property": ["r²SCAN+rVV10 single point with independent-particle optics (18 atoms, 175 k-points, 266 empty bands, k·p interpolation between the k-points): 99 min on 16 vCPUs (AMD EPYC)."]}}